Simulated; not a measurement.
{"formula": "In2GaF5", "space_group": "C2/c", "property": "point defect", "of": {"defect": "Sn on Ga's site"}, "method": {"name": "HSE06 supercell at one k-point, with the atoms held where r²SCAN+rVV10 left them after a search in PBEsol, and corrected for its size", "program": "VASP 6.6.1, with our DFT code for the band gap and the permittivities, and pydefect 0.10.1 for the correction", "known_error": "Twenty donors' levels were 0.13 eV from measured ones on average, but the eight deeper than 0.1 eV were 0.3 off and the worst 1.2; it binds localised holes less deeply than our study in r²SCAN, by up to 2 eV in the widest gaps."}, "notes": ["Charges from +1 to −1 were calculated, in a supercell of 80 atoms whose images lie 10.8 Å apart. There, at one mean-value k-point, away from Γ, VASP relaxed 13 defect structures with PBEsol, and then, with r²SCAN+rVV10, the best at each charge that the defect held. A relaxation stops, often at its first step in the second functional, once it is predicted to gain under 4 meV more in the first or 8 meV in the second, and that gain is counted. One that runs out of steps may have up to 50 meV left. The size correction (after Kumagai and Oba) uses a static permittivity of 12 to 40 by axis.", "Only the nearest neighbours are listed, so longer bonds may be left out.", "The remaining notes are on the crystal's structure and ground state.", "The gap of a halide in r²SCAN+rVV10 is typically 25 to 35% too narrow, by our tests."], "caution": "Some of these results are doubtful; see the notes after them.", "structure": {"cell": {"a": 17.785, "b": 4.967, "c": 7.229, "beta": 123.61}, "sites": [["In", "8f", 0.1591, 0.5361, 0.5122], ["Ga", "4a", 0, 0, 0], ["F", "4e", 0, 0.8447, 0.25], ["F", "8f", 0.062, 0.3107, 0.1622], ["F", "8f", 0.111, 0.1574, 0.6039]], "relaxed_in": "r²SCAN+rVV10", "starting_structure": "a calculated one from the Alexandria database"}, "values": {"host_band_gap_eV": 2.91, "stable_charges": [1, -1], "transition_levels": [{"charges": "+1/-1", "above_valence_band_eV": 1.43, "below_conduction_band_eV": 1.48}]}, "ground_state": {"method": "r²SCAN+rVV10", "program": "our DFT code", "energy_above_hull_meV_per_atom": 35, "magnetic_order": "none"}, "notes_on_the_results": {"notes": ["VASP then ran HSE06 on three of the defect's structures and on the perfect cell, with the atoms held. Those are the states that were stable in r²SCAN or might become so, and the hybrid hasn't tested any other charge. The valence-band top is the perfect cell's highest level, moved by r²SCAN's step from its k-point to the true top, and the gap of 2.9 eV is HSE06's by our DFT code.", "As the Fermi level rises through the gap, the defect's charge goes from +1 to −1. (+1/−1) lies 1.43 eV above the valence-band top and 1.48 eV below the conduction-band bottom. It takes more than one electron at once (negative U), and there the charge 0 lies 0.65 eV higher.", "Counting from the valence-band top, the study from r²SCAN+rVV10's energies, in the same gap, has (+1/0) at 1.28 eV; (0/−1) at 1.32 eV. That study's energy at a charge of 0 isn't plain r²SCAN's, whose self-interaction tends to spread a carrier. The trapped hole's energy is taken from its orbital, as calculated in the same structure without that carrier.", "At a charge of +1, it has 3 F at 2.06 to 2.14 Å, where Ga had 6 F at 1.85 to 1.96 Å (of which 3 F are now 3.29 to 5.10 Å away), and lies 1.8 Å off the site, and 2 F atoms have moved 2.3 to 2.8 Å away from the defect's site. At a charge of −1, it has 5 F at 2.06 to 2.37 Å, where Ga had 6 F at 1.85 to 1.96 Å (of which 1 F is now 3.55 Å away), and lies 0.6 Å off the site, and one F atom has moved 2.3 Å away from the defect's site.", "With self-interaction taken out, the study in r²SCAN traps a hole 1.32 eV from the valence-band top, at a charge of 0. Methods can differ by half an eV or more on such a carrier, even on one structure.", "HSE06 often makes so wide a gap too narrow, by a few tenths of an eV or, in the widest, by over 2 eV, so levels may lie further from one edge or both than is given, and one just inside the true gap may be missed.", "The remaining notes are on the crystal's structure and ground state.", "The crystal's relaxation moved far from the starting structure."]}, "run_times": {"this_property": ["Our DFT code, r²SCAN single point (16 atoms, 50 k-points): 10 s on 4 vCPUs (AMD EPYC).", "Our DFT code, r²SCAN single point (16 atoms, 160 k-points): 9 s on 16 vCPUs (AMD EPYC).", "Our DFT code, r²SCAN single point with band energies (16 atoms, 50 k-points, bands at 102 k-points): 12 s on 16 vCPUs (AMD EPYC).", "Our DFT code, r²SCAN single point with band energies, 2 runs (16 atoms, 50 k-points): 13 s (bands at 17 k-points) and 16 s (bands at 31 k-points) on 4 vCPUs (AMD EPYC).", "Our DFT code, HSE06 single point with band energies (16 atoms, 50 k-points, bands at 4 k-points): 2.8 min on 16 vCPUs (AMD EPYC).", "Our DFT code, r²SCAN single point with band energies (16 atoms, 72 k-points, bands at 4 k-points): 13 s on 4 vCPUs (AMD EPYC).", "Our DFT code, r²SCAN DFPT Γ-point phonons, permittivity and Born charges with their ground state (16 atoms, 72 k-points, further k-points of its own for the field's response): 65 s on 16 vCPUs (AMD EPYC).", "pydefect, finite-size charge corrections, 20 runs: 2 to 4 s each on 4 vCPUs (AMD EPYC), summing to 55 s.", "Its runs, timed or not, include those on the perfect crystal, and the semilocal search for the defect's structures."]}}